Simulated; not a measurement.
{"formula": "MnC4N6", "space_group": "Pnnm", "property": "band gap", "method": {"name": "HSE06, without phonons or spin–orbit coupling", "program": "dft", "known_error": "We have no test on such salts of divalent manganese, and in our tests on ten ionic halides without moments, to which it gave 4 to 6 eV, HSE06 was 1.1 to 2.6 eV narrower than the measured band gap."}, "notes": ["Excitations within a partly filled d shell can absorb light far below this gap.", "Coordinates of k are in the reciprocal axes of the conventional cell.", "The remaining notes are on the crystal's structure and ground state.", "r²SCAN can choose the wrong magnetic order, or give one to a crystal that really has none."], "values": {"band_gap_eV": 4.91, "gap_type": "direct", "valence_top_at": "zone-boundary point k = (0, 0, 0.5)", "conduction_bottom_at": "zone-boundary point k = (0, 0, 0.5)", "least_direct_gap_eV": 4.91}, "structure": {"cell": {"a": 6.195, "b": 7.284, "c": 7.545}, "sites": [["Mn", "2a", 0, 0, 0], ["C", "8h", 0.2459, 0.3488, 0.1503], ["N", "4g", 0.1812, 0.2807, 0], ["N", "8h", 0.2072, 0.899, 0.2084]], "relaxed_in": "r²SCAN", "starting_structure": "a measured one from the Crystallography Open Database"}, "ground_state": {"method": "r²SCAN", "program": "dft", "energy_above_hull_meV_per_atom": 301, "band_gap_eV": 2.94, "magnetic_order": "antiferromagnetic"}, "run_times": {"this_property": ["HSE06 single point with band energies (22 atoms, 36 k-points, bands at 6 k-points, spin-polarised): 53 s on 16 vCPUs (AMD EPYC)."]}}